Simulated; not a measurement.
{"formula": "Mn2Co3Ge", "space_group": "P-3m1", "property": "Bader charges", "method": {"name": "r²SCAN, with Bader's analysis of the density", "program": "our DFT code", "known_error": "In our tests on over 100 crystals, our DFT code's and VASP's mean charges of an element differed by 0.01 e in the median, and by about 0.3 e at most, in perchlorates, where our DFT code's match a calculation with all the electrons."}, "notes": ["Sites are numbered by element in the order of the structure's list, and are given only where an element's atoms differ by 0.05 e or more.", "A Bader charge is not an oxidation state: in a salt it's usually smaller, and in an alloy it also counts how the atoms share the space.", "Our own script averages the atoms' charges, and gives any maximum of the density on a bond between two like atoms of a non-metal or metalloid to those atoms.", "Electrons between the atoms, as in an electride, count as an atom's unless the density has a maximum there.", "The remaining notes are on the crystal's structure and ground state.", "r²SCAN puts the magnetic metals Cr, Fe and Co too low in energy beside many of their compounds, so one that has been made can seem unstable, most of all where that element is among its competing phases.", "r²SCAN can give a metal moments that are too large, or that the real one lacks, and can choose the wrong order.", "r²SCAN's large moments on Mn made several metals' volumes over 5% too large in our tests."], "values": {"mean_charges_e": {"Mn": 0.54, "Co": -0.34, "Ge": -0.07}, "charges_of_unlike_sites_e": {"Mn1": 0.5, "Mn2": 0.59, "Mn3": 0.54, "Co1": -0.34, "Co2": -0.27, "Co3": -0.4}, "mean_basin_volumes_Å3": {"Mn": 10.2, "Co": 11.8, "Ge": 13.2}}, "structure": {"cell": {"a": 4.018, "c": 9.855}, "sites": [["Mn", "1a", 0, 0, 0], ["Mn", "1b", 0, 0, 0.5], ["Mn", "2d", "1/3", "2/3", 0.1659], ["Co", "2c", 0, 0, 0.2511], ["Co", "2d", "1/3", "2/3", 0.418], ["Co", "2d", "1/3", "2/3", 0.9163], ["Ge", "2d", "1/3", "2/3", 0.6671]], "relaxed_in": "r²SCAN", "starting_structure": "a guess, made by putting other elements into another crystal's structure, and relaxing or resizing it with learned potentials"}, "ground_state": {"method": "r²SCAN", "program": "our DFT code", "energy_above_hull_meV_per_atom": 19, "magnetic_order": "ferromagnetic"}, "run_times": {"this_property": ["Our DFT code, r²SCAN single point with Bader charges (12 atoms, 576 k-points, spin-polarised): 45 s on 16 vCPUs (AMD EPYC)."]}}